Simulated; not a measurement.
{"formula": "Sb2SeS2", "space_group": "Pnma", "property": "Mössbauer parameters", "of": {"nucleus": "121Sb"}, "method": {"name": "r²SCAN+rVV10", "program": "dft", "known_error": "In our tests its isomer shifts missed 16 measured ones by 0.5 mm/s on average, and its quadrupole couplings missed 83 measured ones of various elements, three of them Sb's, by 10% in the median."}, "notes": ["The parameters are for atoms at rest. Velocities are for the γ ray of 37.13 keV. The coupling is eQVzz, for the ground level's tabulated quadrupole moment Q of −543 mb (Stone, IAEA, INDC(NDS)-0833, 2021). A site's number counts its element's sites in the structure's order.", "The isomer shift is against InSb, from the density at the nucleus by a straight line that is fitted to the measured shifts of 16 sites. In our tests that line put InSb itself at +0.47 mm/s, and not at zero. How well it ranks similar crystals hasn't been tested.", "Spin–orbit coupling is left out, which can move the gradients at and beside Sb. In our tests it moved some heavy elements' by next to nothing, and Bi's in Bi₂Se₃ by over half.", "The remaining notes are on the crystal's structure and ground state.", "Without spin–orbit coupling, a narrow gap in r²SCAN+rVV10 of a compound of Sb, Te, Hg or Tl can be too wide as well as too narrow."], "caution": "The crystal's structure or ground state is in some doubt; see the notes after the results.", "values": {"sites": {"Sb1": {"isomer_shift_mm_per_s": -6.11, "quadrupole_coupling_mm_per_s": 8.78, "Vzz_1e21_V_per_m2": -20.0, "asymmetry": 0.04, "Vzz_axis": "at 77° to its shortest bond (to S)"}, "Sb2": {"isomer_shift_mm_per_s": -5.73, "quadrupole_coupling_mm_per_s": 7.15, "Vzz_1e21_V_per_m2": -16.3, "asymmetry": 0.72, "Vzz_axis": "at 54° to its shortest bond (to S)"}}, "mean_isomer_shift_mm_per_s": -5.92}, "structure": {"cell": {"a": 8.653, "b": 5.49, "c": 11.831}, "sites": [["Sb", "4c", 0.1378, 0.25, 0.2344], ["Sb", "4c", 0.1503, 0.25, 0.9055], ["Se", "4c", 0.3411, 0.25, 0.0733], ["S", "4c", 0.3634, 0.25, 0.7663], ["S", "4c", 0.4015, 0.25, 0.3962]], "relaxed_in": "r²SCAN+rVV10", "starting_structure": "a calculated one from the Alexandria database"}, "ground_state": {"method": "r²SCAN+rVV10", "program": "dft", "energy_above_hull_meV_per_atom": 89, "magnetic_order": "none"}, "notes_on_the_results": {"notes": ["By Löwdin's projections, Sb1's valence shell holds 1.86 s and 2.42 p electrons, of which the p orbital along the axis of Vzz holds 0.90 electrons, and the two across it 0.76 each on average; Sb2's valence shell holds 1.85 s and 2.44 p electrons, of which the p orbital along the axis of Vzz holds 0.89 electrons, and the two across it 0.77 each on average. These counts move charge from anions to cations, so they compare only between sites with like neighbours, and to about 0.03 electron. In our tests an imbalance of under 0.2 electron followed the gradient poorly. In a few test crystals an s electron was worth about −19 mm/s of shift, and a p electron +1.", "The remaining notes are on the crystal's structure and ground state.", "Another structure of this formula, one built by analogy with a form of Sb₂Te₂Se, in space group R-3m, whose strongest bonds, judged by their lengths, form layers, lies 13 meV per atom below the crystal."]}, "run_times": {"this_property": ["r²SCAN+rVV10 single point with electric field gradients (20 atoms, 80 k-points): 15 s on 16 vCPUs (AMD EPYC).", "r²SCAN+rVV10 single point (20 atoms, 80 k-points): 17 s on 16 vCPUs (AMD EPYC).", "Together these used 8.5 vCPU-minutes."]}}